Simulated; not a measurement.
{"formula": "GaV2O6", "space_group": "P4_2nm", "property": "magnetic ground state among collinear orders", "method": {"name": "r²SCAN+U (U = 1 eV on V)", "program": "dft", "known_error": "On oxides and halides with a U in our tests, it told rightly whether a magnet has a net moment or is an antiferromagnet in 158 of 184, missed measured ordered moments by 0.3 μB on average, and gave an order to 10 of 11 that really have none. Its competing phases and elements may have used any of our builds. Put on one zero, their energies agreed within 0.13 meV per atom in nine of ten, but about one magnetic run in fifty ended in another state."}, "notes": ["The moments are spins alone, and a site's is that within a sphere whose radius is about 0.4 of its atom's shortest bond.", "A label such as V1 counts that element's sites, in the structure's order.", "A U can give moments to a compound with one d electron that really has none, as it does the metal SrVO₃, and VO₂, whose ions really pair.", "With a U, an order of the d orbitals can distort a crystal far more than it really does."], "caution": "Some of these results are doubtful; see the notes after them.", "structure": {"cell": {"a": 4.475, "c": 8.791}, "sites": [["Ga", "2a", 0, 0, 0], ["V", "2a", 0, 0, 0.3309], ["V", "2a", 0, 0, 0.6581], ["O", "4c", 0.1935, 0.1935, 0.5122], ["O", "4c", 0.2034, 0.2034, 0.8328], ["O", "4c", 0.2041, 0.2041, 0.1724]], "relaxed_in": "r²SCAN+U (U = 1 eV on V)", "starting_structure": "a calculated one from the Alexandria database"}, "values": {"magnetic_order": "antiferromagnetic", "kind_of_order_is_decided_in_this_method": false, "net_moment_μB_per_formula_unit": 0.0, "site_moments_μB": {"V1": [0.79, -0.79], "V2": [0.03, -0.03], "O2": [0.04, -0.04]}, "list_of_orders": [{"order": "the ground state's order (spins opposed in all of the V1–V1 pairs at 4.48 Å and half at 5.42 Å)", "energy_meV_per_magnetic_atom": -0.4}, {"order": "parallel spins", "energy_meV_per_magnetic_atom": 0}, {"order": "spins opposed in none of the V1–V1 pairs at 4.48 Å and half at 5.42 Å", "energy_meV_per_magnetic_atom": 0.2}, {"order": "spins opposed in none of the V1–V1 pairs at 4.48 Å and all at 5.42 Å", "energy_meV_per_magnetic_atom": 0.3}]}, "ground_state": {"method": "r²SCAN+U", "program": "dft", "energy_above_hull_meV_per_atom": 60}, "notes_on_the_results": {"notes": ["By their coarse meshes of k-points, the list's energies can be several meV off.", "The crystal's relaxation began in space group P4_2/mnm with 18 atoms in the primitive cell, and didn't keep that symmetry.", "The magnetic order is undecided, since the lowest states are too close to rank with confidence. One of them has a net moment of 1.0 μB per formula unit, and the values are for another. Spins are opposed in all of the V1–V1 pairs at 4.48 Å and in half at 5.42 Å. The spins form (111) layers 1.5 Å apart, two up and two down.", "This is the lowest state found from eight collinear starts. The list's distances and energies, per magnetic atom, are from rougher runs with fewer k-points, on the structure relaxed from parallel spins. With the full k-points, and relaxed only where that promised a gain, this state lies 0.4 meV per magnetic atom below parallel spins. Relaxing this order promised next to no gain, so its structure is the one to which the parallel start relaxed. The gap depends on the order: in r²SCAN+U and on the same k-points, another state, with a net moment of 1.0 μB per formula unit, has a gap that is 0.38 eV narrower. The list leaves out further states, from +2.5 up. The atoms that count as magnetic here are half of the V.", "The electrons with a U may settle in several states, and this is the lowest that a search found in this cell. The orbitals with a U have less symmetry than the starting structure, and the atoms were free to follow. A run that starts from free atoms' orbitals, with high parallel spins, ends instead in a metal. That lies 5 meV per atom above the lowest state that a search of the orbitals finds, with both on a starting guess that a learned potential had relaxed and DFT hadn't."]}}